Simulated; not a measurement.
{"property": "formation energy and charge levels of a defect in a 2D semiconductor or insulator", "host": "monolayer WS₂ (2H)", "formula": "WS2", "defect": "Pd on a site of S", "symbol": "Pd_S", "series": ["Atoms on a site of S, in monolayer WS₂, with what is put in changing", "Monolayers with Pd on the site of an anion, with the host changing"], "method": "Plane-wave PAW DFT in our DFT code, on a free-standing monolayer that repeats only in its plane, with no symmetry and no vibrations. r²SCAN+rVV10 made 65 rough relaxations in a cell of 48 sites at one k-point, from different sites, remade bonds, random moves and net spins, and from the lowest neutral shapes among 120 relaxations in the learned potential PET-MAD and in another. r²SCAN+rVV10 relaxed the lowest few at each charge in the main cell of 108 sites at Γ, and HSE06, which has no dispersion here, relaxed the lowest few of those, and each charge's shape at the next. r²SCAN+rVV10 also tried HSE06's lowest. rev-vdW-DF2 relaxed only r²SCAN+rVV10's lowest, or failing that HSE06's. Each of these three functionals has its own lattice, which is held. Forces were brought under 0.025 eV/Å. The charges from −2 to +2 were tried. The screened hybrid is a single point on HSE06's structure. It is r²SCAN with a share of exact exchange that follows the sheet's calculated screening, from 7% at short range to 100% at long range. Spin–orbit coupling is only in the values that name it, which are single points with any moment along the normal. Each listed charge's lowest state in the main cell was tested by our DFT code's search for lower electronic states. A charged cell is corrected to a lone defect by our own form of the dielectric-slab correction (after Komsa and others, Phys. Rev. X 4, 031044), with r²SCAN+rVV10's static polarisabilities and the far atoms' potentials.", "lab_check_and_known_error": "This kind missed its lab check for levels, sites and ionisation energies, and passed it for the type of doping. The levels were measured by tunnelling in Mo and W dichalcogenides on substrates, while these sheets are free, and are themselves uncertain by 0.1 to 0.35 eV. With spin–orbit shifts added, HSE06's one-electron levels missed 21 measured depths by 0.30 eV on average (14% of the gap, against a mark of 10%), mostly by being shallower, and ordered 87% of clearly different pairs rightly. Its charge transition levels missed 12 by 0.29 eV (15%), the screened hybrid's by 0.27 (14%), and both ordered only 55% rightly. HSE06 had the measured type of doping in 24 of 26 cases, and the site, shape or spin in 10 of 14, some of them measured on thicker crystals, and two hosts' ionisation energies missed by 3% on average. Before doubtful measurements were set aside those were 25 of 29, 10 of 15 and, for three hosts, 6%. No formation energy was checked against a measurement. In r²SCAN+rVV10, and mostly in Mo and W dichalcogenides, a cell about twice as large moved formation energies and levels by 0.02 eV on average (under 1% of the mean energy or gap), though a shallow carrier's can move by 0.2. In that functional VASP repeated 49 formation energies to 0.02 eV on average (0.7% of their mean size), and 99 levels to under 0.01 eV (0.3% of the gap). In 59 cases from across this kind, a search with three times the starts found an HSE06 state that was over 0.1 eV lower (4% of a typical gap) at 10 of 195 charges, by up to 0.85 eV, though at none in a Mo or W dichalcogenide.", "definitions": "A defect counts as named while its guests stay near their sites and no other atom leaves its own by most of a bond. Other defects of the same atoms, such as swaps, weren't searched in full. Charge transition levels are thermodynamic, between the lowest shapes and spins found at each charge, and include the weakly screened energy of charging a sheet in vacuum. Of the band gaps, only the screened hybrid's and G₀W₀'s have that energy too, so a level just beyond another method's edge (a negative depth) can be inside a free sheet's gap. The screened hybrid's depths can be a few tenths of an eV too large, as its gap is mostly wider than G₀W₀'s and lacks spin–orbit coupling. A substrate or a dielectric would narrow the gap, and make donors and acceptors shallower. A carrier spreads over the cell if its mean weight on the outer half of the atoms is over 60% of that on all. A charge that is only such a carrier isn't counted, and a method that doesn't hold a charge has no value for its levels. A defect that is positive at mid-gap acts as a donor, and one that is negative as an acceptor, while a neutral one may still be a deep trap. There two charges are given where a level lies within 0.1 eV, and a neutral defect's spread carrier counts as given up. The screening length is 2π times the in-plane polarisability. One-electron levels are Kohn–Sham eigenvalues above that method's valence band, aligned by the far atoms with no charge correction. They're among the ten bands on either side of the last filled one, less those that spread over the cell. Without spin or spin–orbit coupling each holds two electrons. HSE06's solid reservoirs have r²SCAN+rVV10's cells, which are scaled to its own minimum unless they hold layers, chains or molecules. In a limit that is rich in one of the host's elements, the monolayer sets the other's, and no further compound is considered. A method in which the monolayer is unstable against its elements has no such limits. Heights count from the bent sheet, and nearest atoms are in Å from the defect's middle, with z along the normal. Moments are Hirshfeld's. A small v is a vacancy.", "notes": ["HSE06 suits metals poorly, so its formation energies that rest on metallic Pd are less sure, though the levels don't rest on that. In HSE06, r²SCAN+rVV10 and rev-vdW-DF2 that metal has a cohesion of about 3.0, 4.4 and 4.0 eV an atom.", "At the charge +2, r²SCAN+rVV10 didn't hold a further hole at the defect.", "At the charge +1, HSE06 didn't hold a further hole at the defect.", "In HSE06 the level to the charge -2 lies well inside the conduction band, and isn't listed.", "In HSE06 the charge -1 is stable over less than 0.15 eV, which is within the method's error."], "host_values": {"lattice_constants_Å": {"HSE06": [3.159], "r²SCAN+rVV10": [3.17], "rev-vdW-DF2": [3.173]}, "bonds_in_HSE06_Å": {"W–S": [2.4]}, "band_gap_eV": {"HSE06": 2.36, "screened hybrid": 2.93, "r²SCAN+rVV10": 1.97, "rev-vdW-DF2": 1.86, "r²SCAN+rVV10 with spin–orbit coupling": 1.71, "G₀W₀ from r²SCAN, on HSE06's structure": 2.7}, "valence_band_from_the_vacuum_eV": {"HSE06": -6.11, "screened hybrid": -6.43, "r²SCAN+rVV10": -5.95, "rev-vdW-DF2": -5.93, "r²SCAN+rVV10 with spin–orbit coupling": -5.72}, "static_screening_length_in_r²SCAN+rVV10_Å": 37.7, "formation_energy_eV_per_formula_unit": {"HSE06": -2.74, "r²SCAN+rVV10": -2.55, "rev-vdW-DF2": -2.49}}, "formation_energy_when_neutral_eV": {"from fcc Pd and α-S": {"HSE06": 2.47, "r²SCAN+rVV10": 2.93, "rev-vdW-DF2": 2.75}, "on the two limits": "They are lower bounds, since a guest's own compounds with the host's elements may form first, which can raise them by several eV.", "W-rich, with Pd from fcc Pd": {"HSE06": 1.09, "r²SCAN+rVV10": 1.66, "rev-vdW-DF2": 1.51}, "S-rich, with Pd from fcc Pd": {"HSE06": 2.47, "r²SCAN+rVV10": 2.93, "rev-vdW-DF2": 2.75}}, "charge_with_the_Fermi_level_at_mid_gap": {"HSE06": "0", "screened hybrid": "0", "r²SCAN+rVV10": "0", "rev-vdW-DF2": "0"}, "charges_stable_within_the_gap": {"HSE06": [0, -1], "screened hybrid": [0, -1]}, "charge_transition_levels": [{"transition": "(0/-1)", "from_the_vacuum_eV": {"HSE06": -3.76, "screened hybrid": -3.79, "r²SCAN+rVV10": -3.82, "rev-vdW-DF2": -3.91, "r²SCAN+rVV10 with spin–orbit coupling": -3.84}, "above_the_valence_band_eV": {"HSE06": 2.36, "screened hybrid": 2.64, "r²SCAN+rVV10": 2.13, "rev-vdW-DF2": 2.02, "r²SCAN+rVV10 with spin–orbit coupling": 1.89}, "below_the_conduction_band_eV": {"HSE06": 0.01, "screened hybrid": 0.29, "r²SCAN+rVV10": -0.15, "rev-vdW-DF2": -0.16, "r²SCAN+rVV10 with spin–orbit coupling": -0.17}}], "agreement_of_the_methods": "HSE06, r²SCAN+rVV10 and rev-vdW-DF2 agree on the sign of the formation energy from the elements, and span 0.46 eV, or 16% of the largest. HSE06, screened hybrid, r²SCAN+rVV10 and rev-vdW-DF2 agree on its charge at mid-gap. From the vacuum, the 4 functionals' (0/-1) levels span 0.15 eV, or 6% of HSE06's gap.", "states": [{"charge": 0, "method": "HSE06", "net_spin_μB": 0, "structure": "One Pd lies 0.37 Å outwards from a site of S, with 3 W at 2.66 Å.", "Bader_charges_e": ["Pd -0.23"], "one_electron_levels_in_the_gap_eV": {"HSE06": ["2.17 (×2): empty, 59% on W, 28% on S, 13% on Pd"], "r²SCAN+rVV10 with spin–orbit coupling": ["1.47 (×2): empty", "1.56 (×2): empty"]}, "nearest_atoms": ["Pd 0.00 0.00 1.89", "W 0.00 -1.80 -0.07", "W -1.56 0.90 -0.07", "W 1.56 0.90 -0.07", "S 3.10 0.00 1.52", "S -1.56 -2.69 1.52", "S -1.55 2.69 1.52", "S 1.55 -2.69 1.52", "S 1.55 2.69 1.52", "S -3.10 0.00 1.52", "S 0.00 0.00 -1.62"]}, {"charge": -1, "method": "HSE06", "net_spin_μB": 1, "structure": "One Pd lies 0.36 Å outwards from a site of S, with 3 W at 2.63 and 2.69 (×2) Å.", "largest_moments_μB": ["W 0.28", "W 0.26", "Pd 0.17", "W -0.05"], "Bader_charges_e": ["Pd -0.26"], "one_electron_levels_in_the_gap_eV": {"HSE06": ["0.02: up, filled, 53% on W, 35% on S, 11% on Pd", "1.73: up, filled, 56% on W, 28% on S, 16% on Pd", "0.06: down, filled, 55% on W, 33% on S, 13% on Pd", "0.15: down, filled, 64% on W, 31% on S, 6% on Pd"], "r²SCAN+rVV10 with spin–orbit coupling": ["0.00: filled", "1.50: filled"]}, "charge_correction_eV": 0.75, "nearest_atoms": ["Pd 0.00 0.00 1.88", "W -0.01 -1.80 -0.05", "W -1.61 0.86 -0.09", "W 1.62 0.87 -0.09", "S -1.56 2.65 1.50", "S 1.56 -2.68 1.52", "S 1.56 2.65 1.50", "S -1.57 -2.68 1.53", "S 3.13 -0.02 1.52", "S -3.13 -0.02 1.53", "S 0.00 0.00 -1.61"]}], "run_times": ["r²SCAN+rVV10 single point in our DFT code (48 atoms): 13 s on 4 vCPUs (AMD EPYC).", "r²SCAN+rVV10 rough relaxations of the search, up to eight in turn, in our DFT code, 14 runs (48 atoms): 67 to 1,119 s each on 4 vCPUs (AMD EPYC, Intel Xeon).", "relaxations with a learned potential, and not DFT (48 atoms): 9 s on one shared H100.", "relaxations with the learned potential PET-MAD, and not DFT (48 atoms): 96 s on 16 vCPUs (AMD EPYC).", "r²SCAN+rVV10 single point in our DFT code, 5 runs (108 atoms): 21 to 73 s each on 16 vCPUs (AMD EPYC).", "r²SCAN+rVV10 relaxation in our DFT code, 6 runs (108 atoms): 48 to 150 s each on 16 vCPUs (AMD EPYC, Intel Xeon).", "HSE06 single point in our DFT code (108 atoms): 15 s on one H200.", "HSE06 relaxation in our DFT code, 2 runs (108 atoms): 13 to 29 s each on one H200.", "HSE06 relaxation in our DFT code, 2 runs (108 atoms): 16 to 31 s each on one H100.", "HSE06 search for a lower electronic state in our DFT code, 2 runs (108 atoms): 36 to 42 s each on one H200.", "r²SCAN+rVV10 search for a lower electronic state in our DFT code, 4 runs (108 atoms): 163 to 578 s each on 16 vCPUs (AMD EPYC, Intel Xeon).", "screened hybrid single point in our DFT code (108 atoms): 20 s on one H200.", "screened hybrid single point with a search for a lower electronic state in our DFT code, 2 runs (108 atoms): 39 to 85 s each on one H200.", "rev-vdW-DF2 single point in our DFT code (108 atoms): 19 s on 16 vCPUs (AMD EPYC).", "rev-vdW-DF2 relaxation with a search for a lower electronic state in our DFT code, 3 runs (108 atoms): 58 to 247 s each on 16 vCPUs (AMD EPYC, Intel Xeon).", "r²SCAN+rVV10 spin–orbit single point in our DFT code (108 atoms): 9 s on one H200.", "r²SCAN+rVV10 spin–orbit single point with a search for a lower electronic state in our DFT code, 2 runs (108 atoms): 24 to 30 s each on one H200.", "HSE06 search for a lower electronic state in our DFT code (108 atoms): 119 s on one H100.", "screened hybrid single point with a search for a lower electronic state in our DFT code (108 atoms): 685 s on 32 vCPUs (AMD EPYC).", "r²SCAN+rVV10 spin–orbit single point with a search for a lower electronic state in our DFT code (108 atoms): 332 s on 32 vCPUs (AMD EPYC)."]}